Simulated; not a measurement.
{"formula": "CuAlS2", "space_group": "I-42d", "property": "phonon-limited carrier mobility", "of": {"carriers": "electrons"}, "method": {"name": "Iterated Boltzmann equation with all phonons and electron–phonon matrix elements in PBEsol at the structure given, dipoles and quadrupoles included, on bands that our own script fitted to HSE06's, without spin–orbit coupling", "program": "ABINIT 10.8.3, and our DFT code for HSE06's bands", "known_error": "It leaves out defects, dopants and two-phonon scattering, and in our tests on ten mobilities it gave 0.7 to 3.2 times the measured value, and typically 1.7 times."}, "notes": ["The conductivity mass is the harmonic mean over three axes.", "Values without an axis are means over directions.", "The acoustic phonons' share is that of the resistivity's mean over directions, on the coarser mesh of wavevectors.", "The remaining notes are on the crystal's structure and ground state.", "r²SCAN puts Cu's and Ag's filled d levels too high, so such a compound's gap is typically 0.6 to 1.1 eV too narrow, and can close."], "caution": "Some of these results are doubtful; see the notes after them.", "values": {"drift_mobility_300K_cm2_per_V_s": 360, "drift_mobility_by_axis_300K_cm2_per_V_s": {"a": 400, "c": 270}, "weighted_mobility_300K_cm2_per_V_s": 150, "diffusion_coefficient_300K_cm2_per_s": 9.3, "momentum_relaxation_time_300K_fs": 75, "acoustic_branches_share_of_resistance_to_nearest_5_percent": 5, "conductivity_mass_300K_in_electron_masses": 0.37, "conductivity_mass_by_axis_300K_in_electron_masses": {"a": 0.33, "c": 0.5}, "density_of_states_mass_of_all_valleys_300K_in_electron_masses": 0.56, "effective_density_of_states_300K_1e19_per_cm3": 1.0, "modelled_seebeck_coefficient_at_1e18_per_cm3_300K_microvolt_per_K": -370, "modelled_highest_power_factor_300K_microwatt_per_cm_K2": 16, "electronic_permittivity": 5.6, "static_permittivity": 7.5, "highest_phonon_energy_meV": 61}, "structure": {"cell": {"a": 5.294, "c": 10.478}, "sites": [["Cu", "4a", 0, 0, 0], ["Al", "4b", 0, 0, 0.5], ["S", "8d", 0.2568, 0.25, 0.125]], "relaxed_in": "r²SCAN", "starting_structure": "a measured one from the Crystallography Open Database"}, "measured": ["The measured static permittivity is 7.78, a mean over directions (quoted by Petousis et al., Scientific Data, 2017).", "A static permittivity can change greatly with temperature where a phonon is soft."], "ground_state": {"method": "r²SCAN", "program": "our DFT code", "energy_above_hull_meV_per_atom": 0, "magnetic_order": "none"}, "notes_on_the_results": {"notes": ["The electrons lie in one valley at Γ. The band's next minimum is 0.12 eV further from the gap, in one valley at the zone-boundary point k = (0, 0, 1) in the cell's reciprocal vectors. HSE06 can misplace one valley against another by 0.1 eV, which could change the mobility severalfold. The band nearest the gap holds 72% of the electrons, and the next bands hold the rest.", "The permittivities are PBEsol's, with its gap widened by 1.49 eV, as much as HSE06 widens it between PBEsol's edges. 1/ε∞ − 1/ε₀, together with the polar phonons' energy, sets how strongly those of long wavelength scatter. At shorter wavelengths the scattering keeps more of PBEsol's own screening.", "The Seebeck coefficient and the power factor are from a model with these carriers alone, in which the conductivity is a power of the energy, fitted to the Boltzmann equation's solution. The power factor is the highest within the doping that the model covers, at about 10¹⁹ per cm³. The model leaves out scattering by dopants, screening by their carriers, and phonon drag. In our tests on 19 samples of seven crystals, within the doping that it covers, it gave 0.3 to 1.4 times the measured Seebeck coefficients, and typically 0.8 times. It gave 1.2 to 6 times four measured power factors. Whether a crystal with so wide a gap can be doped that far isn't calculated. With a third as many wavevectors the power factor is 18% higher.", "With PBEsol's own bands (conductivity mass 0.22 mₑ) and electronic permittivity (6.8), the mobility would be about 3.1 times as high. With a third as many wavevectors for the carriers, the mobility is 15% higher, so a finer mesh would probably lower it further. That is for the mean. The coarser mesh gives 460 in the basal plane and 310 along c."]}, "run_times": {"this_property": ["ABINIT, PBEsol search for band valleys with its ground state (8 atoms): 9.5 min on 32 vCPUs (AMD EPYC).", "ABINIT, PBEsol DFPT electron–phonon coupling with its ground state and iterative Boltzmann mobilities (8 atoms, 3×3×3 q-mesh, k-meshes up to 42×42×42 near the band edge): 66 min on 60 vCPUs (AMD EPYC)."]}}